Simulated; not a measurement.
{"formula": "CaIn6Ga2", "space_group": "C2/m", "property": "plasma frequency and Fermi velocity", "method": {"name": "r²SCAN", "program": "The DFT code and BoltzTraP2 26.3.1", "known_error": "In our tests on 28 metals, its plasma frequencies missed the measured ones by 13% in the median and were mostly too high, most of all in the magnets Fe and FeSn, at 1.7 and 2.6 times the measured."}, "notes": ["BoltzTraP2 interpolated the bands from 5156 irreducible k-points. The sums over the Fermi surface are at 300 K, without spin–orbit coupling. The plasma frequency is Drude's, unscreened. All electrons are taken to have one mean free path λ, which isn't calculated. Correlations that make electrons heavier are left out."], "caution": "The crystal's structure or ground state is in some doubt; see the notes after the results.", "values": {"plasma_frequency_eV": 5.9, "rms_fermi_velocity_1e5_m_per_s": 9.34, "resistivity_times_mean_free_path_1e-16_ohm_m2": 14.3, "lowest_plasma_frequency_eV": 4.5, "highest_plasma_frequency_eV": 6.63, "resistivity_times_mean_free_path_along_best_axis_1e-16_ohm_m2": 11.8, "resistivity_times_mean_free_path_along_worst_axis_1e-16_ohm_m2": 22.4}, "structure": {"cell": {"a": 9.87, "b": 4.564, "c": 9.914, "beta": 89.98}, "sites": [["Ca", "2a", 0, 0, 0], ["In", "4i", -0.0487, 0, 0.3308], ["In", "4i", 0.3065, 0, 0.1447], ["In", "4i", 0.3471, 0, 0.5399], ["Ga", "4i", 0.3677, 0, 0.8238]], "relaxed_in": "r²SCAN", "starting_structure": "a calculated one from the Alexandria database"}, "ground_state": {"method": "r²SCAN", "program": "dft", "energy_above_hull_meV_per_atom": 95, "magnetic_order": "none"}, "notes_on_the_results": {"notes": ["The plasma frequency is 6.63 eV at 8° from the normal to the bc plane, 6.33 along b and 4.50 at 8° from c, with a root mean square of 5.90. On their own k-mesh, these sums have 0.38 states per eV and atom at the Fermi level.", "The resistivity times λ is 11.8 × 10⁻¹⁶ Ω m² at 5° from the normal to the bc plane, 12.4 along b and 22.4 at 5° from c, with a harmonic mean of 14.3.", "The remaining notes are on the crystal's structure and ground state.", "The crystal's relaxation moved far from the starting structure."]}, "run_times": {"this_property": ["r²SCAN single point with band energies, 11 runs (9 atoms, 192 k-points): from 14 s (bands at 94 k-points) to 54 s (bands at 1,719 k-points) on 16 vCPUs (AMD EPYC), summing to 5.4 min.", "BoltzTraP2, band interpolation and Boltzmann transport, 4 runs (9 atoms, 7 bands): from 15 s (94 irreducible k-points) to 27 s (1,840 irreducible k-points) on 4 vCPUs (AMD EPYC), summing to 72 s.", "BoltzTraP2, band interpolation and Boltzmann transport (9 atoms, 7 bands, 5,156 irreducible k-points): 1.8 min on 32 vCPUs (AMD EPYC).", "Together these used 2.5 vCPU-hours."]}}